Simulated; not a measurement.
{"formula": "Ni5Ge2", "space_group": "Cccm", "property": "relaxed structure and formation energy", "method": {"name": "r²SCAN", "program": "dft", "known_error": "On alloys and other crystals with few anions or none in our tests, it missed measured formation enthalpies by 0.05 eV per atom and volumes by 1.5% on average. Its competing phases and elements may have used any of our builds. Put on one zero, their energies agreed within 0.13 meV per atom in nine of ten, but about one magnetic run in fifty ended in another state."}, "notes": ["A learned potential took the relaxation's first steps, and DFT finished it. No distortion of lower symmetry was looked for, except any that an order of spins or orbitals brings, so the crystal may be unstable against one.", "The hull is built from a list of measured and predicted phases of these elements, in the same method. Most of those were relaxed by a learned potential and then loosely by DFT, which in a few left the potential's cell as it was.", "In our tests the cohesive energies of 22 transition metals missed by 0.4 eV per atom on average, and a compound carries its elements' errors in proportion.", "The states at the Fermi level are averaged over about 0.1 eV.", "A label such as Ni1 counts that element's sites, in the structure's order.", "The formation energy is relative to ferromagnetic fcc Ni and diamond Ge."], "structure": {"cell": {"a": 5.733, "b": 11.18, "c": 5.049}, "sites": [["Ni", "4a", 0, 0, 0.25], ["Ni", "8h", 0, 0.229, 0.25], ["Ni", "8l", 0.1896, 0.3919, 0], ["Ge", "8l", 0.2198, 0.6113, 0]], "relaxed_in": "r²SCAN", "before_relaxation": {"source": "a calculated one from the Alexandria database", "space_group": "Cccm", "cell": {"a": 5.807, "b": 11.288, "c": 5.115}, "sites": [["Ni", "4a", 0, 0, 0.25], ["Ni", "8h", 0, 0.2289, 0.25], ["Ni", "8l", 0.1914, 0.3913, 0], ["Ge", "8l", 0.2177, 0.6107, 0]]}}, "values": {"formation_energy_eV_per_atom": -0.206, "energy_above_hull_meV_per_atom": 45, "cohesive_energy_eV_per_atom": 4.64, "band_gap_eV": 0.0, "states_at_fermi_level_per_eV_per_atom": 0.65, "unenhanced_sommerfeld_coefficient_mJ_per_K2_per_mol_of_atoms": 1.53, "density_g_per_cm3": 9.0, "volume_Å3_per_atom": 11.56, "magnetic_order": "none", "dimensions_of_bonding": 3, "is_polar": false, "nearest_neighbours_Å": {"Ni–Ge": 2.35}, "neighbours": {"Ni1": "4 Ge at 2.39 Å and 8 Ni (4 at 2.49, 2 at 2.52 and 2 at 2.56 Å) [cuboctahedron]", "Ni2": "4 Ge (2 at 2.43 and 2 at 2.52 Å) and 9 Ni (7 at 2.47 to 2.57 and 2 at 2.90 Å)", "Ni3": "4 Ge (1 at 2.35, 1 at 2.46 and 2 at 2.53 Å) and 6 Ni (2 at 2.47, 2 at 2.49 and 2 at 2.57 Å)", "Ge": "10 Ni at 2.35 to 2.53 Å"}, "shortest_distances_of_other_pairs_Å": {"Ge–Ge": 3.12}, "lowest_mixture_of_other_formulas": [{"formula": "Ni3Ge", "space_group": "Pm-3m", "share_of_atoms": 0.714, "formation_energy_eV_per_atom": -0.244, "structure_is_from": "the Materials Project"}, {"formula": "Ni5Ge3", "space_group": "C2/c", "share_of_atoms": 0.286, "formation_energy_eV_per_atom": -0.27, "structure_is_from": "the Materials Project"}], "energy_above_that_mixture_meV_per_atom": 45}, "notes_on_the_results": {"notes": ["Another structure of this formula, one from the Materials Project in space group P6_3cm, lies 30 meV per atom below the crystal. That structure has a formation energy of −0.236 eV per atom and 11.5 Å³ per atom, and is listed with 42 atoms in its primitive cell. On its own mesh of k-points, that structure's gap is zero in r²SCAN. The Materials Project or the COD lists a sample in that space group.", "No lower state came from starting with parallel or opposed spins."]}, "run_times": {"relaxation_and_ground_state": ["The learned potential PET-OMat, first guess at the structure, which DFT may not use (14 atoms): 8 s on 4 vCPUs (AMD EPYC).", "r²SCAN single point, 9 runs (14 atoms): from 16 s (192 k-points, light settings) to 46 s (192 k-points, spin-polarised, light settings) on 4 vCPUs (AMD EPYC), summing to 4.5 min.", "r²SCAN single point, 4 runs (14 atoms): from 9 s (504 k-points) to 29 s (192 k-points, spin-polarised, light settings) on 16 vCPUs (AMD EPYC), summing to 75 s.", "r²SCAN relaxation (14 atoms, 240 k-points, 7 steps): 14 s on 16 vCPUs (AMD EPYC).", "r²SCAN single point with band energies (14 atoms, 300 k-points, bands at 218 k-points): 20 s on 16 vCPUs (AMD EPYC).", "Together these used 48 vCPU-minutes."]}}